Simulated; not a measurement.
{"series": "Defects on As's site in AlAs, at a charge of +1, as scatterers of heat", "what_changes": "the guest", "about": "These values are gathered from the members' own records, and the series may have further members that aren't given here. A pair of members is compared in the methods that have both. The methods disagree on it if two put it in opposite orders, each by more than any stated margin, and it's otherwise too close to tell if one is within that margin. Signs are counted likewise. A percentage is null where the mean size is within the margin. Agreement between methods doesn't show that they're right.", "quantities": [{"quantity": "the thermal resistivity that 1e20 defects per cm³ add at 300 K, in m K/kW", "methods_and_checks": ["Each value is from VASP's force constants in that method, our T-matrix for one defect, and phono3py's Boltzmann equation, with our own sum over the three lowest branches. HSE06 and PBEsol take part of their force constants from r²SCAN, so the three aren't independent. Scattering by free carriers is left out, and for dopants that give them the measured added resistivity is typically four times r²SCAN's. For other impurities r²SCAN's is typically off by a factor of 1.6, either way. Both missed our pass mark of 1.5. Defects nearly always lower the conductivity, so the tally of signs says little here."], "members": [{"member": "a vacancy", "note": "It's rough in every method, for a reason that its own record gives.", "r²SCAN": 38.5, "HSE06": 40.9, "PBEsol": 47.6}, {"member": "O", "note": "In r²SCAN the guest has moved 0.6 Å off the site of the As that it replaces, so it isn't a plain substitution.", "r²SCAN": 20.6, "HSE06": 21.0, "PBEsol": 23.6}, {"member": "S", "r²SCAN": 6.2, "HSE06": 6.14, "PBEsol": 6.09}, {"member": "Ge", "note": "It's rough in every method, for a reason that its own record gives.", "r²SCAN": 19.4, "HSE06": 21.7, "PBEsol": 16.2}, {"member": "Se", "r²SCAN": 1.41, "HSE06": 1.37, "PBEsol": 1.28}], "agreement": {"all methods": {"on_each_member's_sign": {"agree": 5, "disagree": 0}, "on_each_pair's_order": {"agree": 9, "disagree": 1}}, "HSE06 against r²SCAN": {"on_each_member's_sign": {"agree": 5, "disagree": 0}, "on_each_pair's_order": {"agree": 9, "disagree": 1}, "mean_difference": 1.0, "mean_absolute_difference_as_percent_of_the_mean_size": 6.0, "mean_absolute_difference_in_changes_between_members_as_percent_of_their_mean_size": 8.2}, "PBEsol against r²SCAN": {"on_each_member's_sign": {"agree": 5, "disagree": 0}, "on_each_pair's_order": {"agree": 10, "disagree": 0}, "mean_difference": 1.73, "mean_absolute_difference_as_percent_of_the_mean_size": 18.0, "mean_absolute_difference_in_changes_between_members_as_percent_of_their_mean_size": 31.3}}}, {"quantity": "the fall in the conductivity, as a mean over directions, at 300 K with 1e20 defects per cm³, in per cent", "methods_and_checks": ["Each value is from VASP's force constants in that method, our T-matrix for one defect, and phono3py's Boltzmann equation, with our own sum over the three lowest branches. HSE06 and PBEsol take part of their force constants from r²SCAN, so the three aren't independent. Scattering by free carriers is left out, and for dopants that give them the measured added resistivity is typically four times r²SCAN's. For other impurities r²SCAN's is typically off by a factor of 1.6, either way. Both missed our pass mark of 1.5. Defects nearly always lower the conductivity, so the tally of signs says little here."], "members": [{"member": "a vacancy", "note": "It's rough in every method, for a reason that its own record gives.", "r²SCAN": 79.4, "HSE06": 80.3, "PBEsol": 77.1}, {"member": "O", "note": "In r²SCAN the guest has moved 0.6 Å off the site of the As that it replaces, so it isn't a plain substitution.", "r²SCAN": 67.3, "HSE06": 67.7, "PBEsol": 62.5}, {"member": "S", "r²SCAN": 38.3, "HSE06": 37.9, "PBEsol": 30.1}, {"member": "Ge", "note": "It's rough in every method, for a reason that its own record gives.", "r²SCAN": 66.0, "HSE06": 68.4, "PBEsol": 53.4}, {"member": "Se", "r²SCAN": 12.4, "HSE06": 12.0, "PBEsol": 8.3}], "agreement": {"margin": 1.0, "all methods": {"on_each_member's_sign": {"agree": 5, "disagree": 0}, "on_each_pair's_order": {"agree": 9, "disagree": 0, "too_close_to_tell": 1}}, "HSE06 against r²SCAN": {"on_each_member's_sign": {"agree": 5, "disagree": 0}, "on_each_pair's_order": {"agree": 9, "disagree": 0, "too_close_to_tell": 1}, "mean_difference": 0.58, "mean_absolute_difference_as_percent_of_the_mean_size": 1.7, "mean_absolute_difference_in_changes_between_members_as_percent_of_their_mean_size": 4.2}, "PBEsol against r²SCAN": {"on_each_member's_sign": {"agree": 5, "disagree": 0}, "on_each_pair's_order": {"agree": 10, "disagree": 0}, "mean_difference": -6.4, "mean_absolute_difference_as_percent_of_the_mean_size": 12.1, "mean_absolute_difference_in_changes_between_members_as_percent_of_their_mean_size": 15.2}}}, {"quantity": "the guest's mean stiffness against being moved alone, as a change in per cent from that of the atom that it replaces", "methods_and_checks": ["Each value is from VASP's force constants in that method, our T-matrix for one defect, and phono3py's Boltzmann equation, with our own sum over the three lowest branches. HSE06 and PBEsol take part of their force constants from r²SCAN, so the three aren't independent. Scattering by free carriers is left out, and for dopants that give them the measured added resistivity is typically four times r²SCAN's. For other impurities r²SCAN's is typically off by a factor of 1.6, either way. Both missed our pass mark of 1.5."], "members": [{"member": "O", "note": "In r²SCAN the guest has moved 0.6 Å off the site of the As that it replaces, so it isn't a plain substitution.", "r²SCAN": -20.0, "HSE06": -21.0, "PBEsol": -19.0}, {"member": "S", "r²SCAN": -37.0, "HSE06": -37.0, "PBEsol": -36.0}, {"member": "Ge", "note": "It's rough in every method, for a reason that its own record gives.", "r²SCAN": -35.0, "HSE06": -42.0, "PBEsol": -25.0}, {"member": "Se", "r²SCAN": -32.0, "HSE06": -32.0, "PBEsol": -32.0}], "agreement": {"margin": 2.0, "all methods": {"on_each_member's_sign": {"agree": 4, "disagree": 0}, "on_each_pair's_order": {"agree": 4, "disagree": 2}}, "HSE06 against r²SCAN": {"on_each_member's_sign": {"agree": 4, "disagree": 0}, "on_each_pair's_order": {"agree": 5, "disagree": 0, "too_close_to_tell": 1}, "mean_difference": -2.0, "mean_absolute_difference_as_percent_of_the_mean_size": 6.5, "mean_absolute_difference_in_changes_between_members_as_percent_of_their_mean_size": 40.7}, "PBEsol against r²SCAN": {"on_each_member's_sign": {"agree": 4, "disagree": 0}, "on_each_pair's_order": {"agree": 4, "disagree": 1, "too_close_to_tell": 1}, "mean_difference": 3.0, "mean_absolute_difference_as_percent_of_the_mean_size": 9.7, "mean_absolute_difference_in_changes_between_members_as_percent_of_their_mean_size": 55.6}}}]}